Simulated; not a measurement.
{"formula": "LaAg2InF8", "space_group": "P2/m", "property": "band gap", "method": {"name": "HSE06, without phonons or spin–orbit coupling, but for the values that name the coupling", "program": "dft", "known_error": "In our tests on 80 compounds of Cu or Ag, HSE06 missed the measured gap by 0.35 eV on average, and was usually too narrow."}, "notes": ["Coordinates of k are in the reciprocal axes of the conventional cell."], "values": {"band_gap_eV": 3.69, "gap_type": "indirect", "valence_top_at": "zone-boundary point k = (0.5, 0.5, 0)", "conduction_bottom_at": "Γ", "least_direct_gap_eV": 3.77, "least_direct_gap_at": "Γ", "band_gap_with_spin_orbit_eV": 3.6}, "structure": {"cell": {"a": 3.922, "b": 7.697, "c": 5.825, "beta": 91.8}, "sites": [["Ag", "2i", 0, 0.2724, 0], ["La", "1g", 0.5, 0, 0.5], ["In", "1h", 0.5, 0.5, 0.5], ["F", "2m", 0.0046, 0, 0.7367], ["F", "2n", 0.0265, 0.5, 0.2951], ["F", "4o", 0.4772, 0.2721, 0.7172]], "relaxed_in": "r²SCAN", "starting_structure": "a calculated one from the Alexandria database"}, "ground_state": {"method": "r²SCAN", "program": "dft", "energy_above_hull_meV_per_atom": 71, "band_gap_eV": 2.19, "magnetic_order": "none"}, "notes_on_the_results": {"notes": ["The gap with spin–orbit coupling is HSE06's, less the 0.09 eV that the coupling takes from the gap in r²SCAN on this structure."]}, "run_times": {"this_property": ["HSE06 single point with band energies (12 atoms, 72 k-points, bands at 5 k-points): 22 s on 16 vCPUs (AMD EPYC).", "r²SCAN+SOC single point with band energies (12 atoms, 48 k-points, with a search for the band edges over many further k-points): 13 s on 16 vCPUs (AMD EPYC).", "Together these used 9.3 vCPU-minutes.", "Of these, the runs added for a study of the band edges with spin–orbit coupling (methods run: r²SCAN+SOC) used 3.5 vCPU-minutes.", "A calculation may also rest on runs that weren't added for it."]}}